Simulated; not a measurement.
{"property": "hyperfine couplings of a paramagnetic defect, as ESR and ENDOR would see them", "host": "hexagonal La₂O₃", "formula": "La2O3", "defect": "Al on a site of La", "symbol": "Al_La", "charge": -1, "spin_S": "1/2", "method": "Every coupling is calculated by DFT, and not measured, in the plane-wave PAW program VASP 6.6.1 (a patched build), with the tensors as in Szász, Hornos, Marsman and Gali (Phys. Rev. B 88, 075202). Each is under its method's name: the screened hybrid HSE06; DD-PBE0, an unscreened hybrid with a share of 1/ε∞ = 0.225 of exact exchange (with ε∞ from r²SCAN in our DFT code); the meta-GGA r²SCAN; or the GGA PBEsol. With less exact exchange a trapped carrier tends to spread further. The cell has 120 sites, on r²SCAN's lattice from our DFT code, with the Γ point alone, a cutoff of 400 eV and the PAW files Al_GW, La_GW and O. The starting structure and the spin came from an earlier search over sites, shapes and spins, in r²SCAN and HSE06 in our DFT code. HSE06 relaxed it at that spin, aiming at forces under 0.05 eV/Å. Each method was then made self-consistent at that one structure and spin, from HSE06's orbitals. The contact term includes VASP's perturbative term for the core's polarisation at O, which VASP finds with a GGA's potential in every method. It leaves out the frozen core's polarisation at Al and La. No quadrupole coupling is given for La, as the field gradient there depends too much on the PAW file or on spin–orbit coupling. The calculation is scalar-relativistic, with no spin–orbit coupling, and so has no g shift and no orbital term. It has no vibrations either. Nuclear spins, moments and abundances are from EasySpin's table, after Stone (IAEA INDC(NDS)-0658 and 0650).", "lab_check": "Couplings of a host's own d metal, or of a guest like it, with spin in its d shell are hardly checked, and may be as poor as those of other transition metals. For transition-metal guests' own nuclei, the method missed its check against 28 measured couplings: HSE06's median error in a coupling's size was 39%, with 8 within 30%. DD-PBE0's was 39%, r²SCAN's 51% and PBEsol's 48%. Even the 16 d³ and d⁵ ions of V to Fe, which have little orbital moment, were all too small in size in HSE06, by 30 to 57%. The 5 d⁷ and d⁸ ions of Co, Ni and Cu, whose orbital term is left out, were all too large, by 15 to 216%. For nuclei other than transition-metal guests' own, the method passed its check against 73 measured couplings of 45 centres: HSE06's median error in a coupling's size was 7%, with 65 within 30%. DD-PBE0's was 7%, r²SCAN's 10% and PBEsol's 19%. HSE06's median error in 16 measured quadrupole couplings' sizes was 8%, and 58 of 71 centres had the point group of their source's model. Signs weren't checked, and many of the measured values were read from abstracts or from others' tables. Another 8 measured centres have no finished calculation.", "known_error": "In tests in HSE06 on a few centres, the largest coupling of the atom with the most spin changed by up to 7% in a cell twice as large (5 centres, in SiC, AlN, Si₃N₄ and HfO₂), by up to 3% with a higher cutoff and finer grids (9 centres), and by under 1% when relaxed further (10). In the first two of those tests, weaker couplings changed by up to 11% and 6%. All of those were at the Γ point. For five more centres in smaller cells of InGaZnO₄, In₂O₃ and ZnO, three of them at a mean-value point, the higher cutoff and finer grids changed none by over 4%. In narrower gaps the spin reaches further, and the errors are larger: for Se⁺ in Si, in PBEsol, 512 sites on a mesh changed the nearest Si's coupling by about 20%, and a weaker one by over a factor of two. Each PAW file was tested on a few small radicals or free ions, against all-electron X2C in PySCF in the same functional, with the coupling's operator by our own code. Each isotope below has VASP's error in a for the worst test with s-like spin, and for the worst with pure p or d spin, whose a comes from polarisation alone, where there was such a test. Those errors are percentages of the all-electron HSE06 value, and a positive one lies on the side away from zero. With p or d spin, much of r²SCAN's and PBEsol's difference from HSE06 in a is this error in the core's treatment, so b and the atoms' spins compare the functionals more fairly. The field gradients weren't tested in that way. Quadrupole couplings of B, Zn, Ga, Ge and In may be somewhat off. Searching 61 defects again, with three times the random moves, found a lower state at 7 of their 183 stable charges (4%).", "definitions": "Couplings are for H = S·A·I, with the state's whole spin S, and include the sign of the isotope's magnetic moment. The isotropic part a is the contact term. The axial part b is half of the dipolar principal value of largest size, so an axial tensor has a + 2b along its axis and a − b across it. At g = 2, 28.0 MHz splits a line by 1 mT. Vzz is the electric field gradient's principal value of largest size, and η is |Vxx − Vyy|/|Vzz|. In the methods other than HSE06, b and Vzz are from the principal values whose axes lie nearest to HSE06's. An atom's spin is the net spin, in electrons, of all the space that is nearer to it than to any other atom, so a vacancy's is shared among its neighbours. The parts by angular momentum are those within its PAW sphere, which misses much of a diffuse orbital and can take in some of a neighbour's. Places are in Å from the defect's middle. They and the axes are in the Cartesian frame of the primitive cell below. A small v is a vacancy.", "notes": ["In HSE06 25% of the net spin lies on the half of the cell's atoms that are furthest from the defect and from its main spins, so the cell is too small for this state, and its couplings would be quite different in a real crystal.", "Spin lies in the d shell of La. Except in high-spin d⁵ and octahedral d³, the missing orbital term can change its couplings by up to a factor of three, or even their sign.", "The quadrupole coupling of Al may be somewhat too small, through its PAW file."], "structure_in_HSE06": {"in_words": "One Al lies 0.90 Å from a 7-fold site of La, with 4 O at 1.79 to 1.81 Å.", "atoms_as_element_x_y_z_spin": ["Al 0.00 0.00 0.00 0.00", "O 1.53 0.88 0.26 0.05", "O 0.01 -1.78 0.23 0.00", "O -1.53 0.90 0.23 0.00", "O 0.04 0.03 -1.81 0.00", "La -1.97 1.16 -2.34 0.00", "La 0.03 -2.28 -2.35 0.00", "La 2.09 1.20 -2.25 0.11", "O -2.26 -1.29 2.49 0.00", "O 0.03 2.65 2.47 0.00", "O 2.28 -1.31 2.50 0.00"]}, "spin_on_all_atoms_by_element": {"HSE06": {"Al": 0.0, "La": 0.54, "O": 0.46}, "DD-PBE0": {"Al": 0.0, "La": 0.54, "O": 0.46}, "r²SCAN": {"Al": 0.0, "La": 0.56, "O": 0.44}, "PBEsol": {"Al": 0.0, "La": 0.57, "O": 0.42}}, "isotopes": {"²⁷Al": {"I": "5/2", "γ/2π_MHz/T": 11.103, "Q_barn": 0.1466, "natural_abundance_percent": 100.0, "tests_on_radicals": {"with s-like spin": {"all_electron_a_in_HSE06_MHz": 640, "VASP's_error_percent": {"HSE06": -1, "r²SCAN": -5, "PBEsol": 0}}, "with pure p spin": {"all_electron_a_in_HSE06_MHz": -118, "VASP's_error_percent": {"HSE06": 4, "r²SCAN": 11, "PBEsol": -4}}, "VASP's_error_in_b_in_HSE06_percent": 0}}, "¹³⁹La": {"I": "7/2", "γ/2π_MHz/T": 6.061, "Q_barn": 0.2, "natural_abundance_percent": 99.91, "tests_on_radicals": {"with pure d spin": "none", "with s-like spin": {"all_electron_a_in_HSE06_MHz": 2920, "VASP's_error_percent": {"HSE06": -8, "r²SCAN": -11, "PBEsol": -17}}, "VASP's_error_in_b_in_HSE06_percent": -2}}, "¹⁷O": {"I": "5/2", "γ/2π_MHz/T": -5.774, "Q_barn": -0.0256, "natural_abundance_percent": 0.038, "tests_on_radicals": {"with s-like spin": {"all_electron_a_in_HSE06_MHz": -275, "VASP's_error_percent": {"HSE06": 3, "r²SCAN": 15, "PBEsol": 6}}, "with pure p spin": {"all_electron_a_in_HSE06_MHz": -58.8, "VASP's_error_percent": {"HSE06": 5, "r²SCAN": 69, "PBEsol": 19}}, "VASP's_error_in_b_in_HSE06_percent": 2}}}, "about_the_shells": "No symmetry was imposed on the runs. The approximate point group has those of the crystal's operations that keep the nearby atoms within 0.07 Å (0.2 Å in a flexible network, if its bonds match), and the main spins and their couplings within 15%, in HSE06 or on a mesh if one was run. Spins and tensors are averaged over it, since the supercell and its k-point often have less symmetry than the defect. Where they split like nuclei by more than that, the group found is too low. A shell is the nuclei of one element that lie about as far from the defect's middle and whose principal values match within about 5% of the largest, by symmetry or by chance. Its values are their mean, and its place, neighbours and axis are those of one of them. Only the defect's own atoms, those with the most spin and the most strongly coupled are given, and none that lies nearly as close to the defect's image in the next cell. The values are for one frozen structure, whose spin can be gathered on fewer atoms than ESR finds. A real centre that hops or tunnels between like distortions shows their average, and one on another of the host's sites may differ.", "approximate_point_group": "Cs", "shells": [{"nucleus": "²⁷Al", "count": 1, "role": "the defect's own", "place_Å": "0.00 0.00 0.00", "from_the_nearest_atom_with_the_most_spin_Å": 3.92, "neighbours": "4 O at 1.79 to 1.81 Å", "spin_on_each_atom": {"HSE06": 0.004, "DD-PBE0": 0.004, "r²SCAN": 0.004, "PBEsol": 0.004}, "spin_in_its_sphere_in_HSE06": {"s": 0.002, "p": 0.001, "d": 0.001}, "isotropic_a_MHz": {"HSE06": 16.3, "DD-PBE0": 16.3, "r²SCAN": 14.7, "PBEsol": 15.9}, "axial_b_MHz": {"HSE06": 0.4, "DD-PBE0": 0.4, "r²SCAN": 0.41, "PBEsol": 0.29}, "principal_values_in_HSE06_MHz": [17.1, 16.0, 15.8], "axis_of_b_in_HSE06": "0.81 0.47 0.34", "quadrupole_coupling_eQVzz/h_MHz": {"HSE06": 8.77, "DD-PBE0": 8.75, "r²SCAN": 8.38, "PBEsol": 8.44}, "η_in_HSE06": 0.02}, {"nucleus": "¹³⁹La", "count": 1, "place_Å": "2.09 1.19 -2.25", "from_the_nearest_atom_with_the_most_spin_Å": 3.74, "neighbours": "7 O at 2.34 to 2.88 Å", "spin_on_each_atom": {"HSE06": 0.106, "DD-PBE0": 0.105, "r²SCAN": 0.104, "PBEsol": 0.1}, "spin_in_its_sphere_in_HSE06": {"s": 0.001, "p": 0.004, "d": 0.045, "f": 0.009}, "isotropic_a_MHz": {"HSE06": 31.4, "DD-PBE0": 31.0, "r²SCAN": 32.2, "PBEsol": 35.2}, "axial_b_MHz": {"HSE06": 5.28, "DD-PBE0": 5.58, "r²SCAN": 5.13, "PBEsol": 5.97}, "principal_values_in_HSE06_MHz": [42.0, 28.1, 24.2], "axis_of_b_in_HSE06": "0.75 0.43 0.51"}, {"nucleus": "¹³⁹La", "count": 2, "role": "the one with the most spin in HSE06", "place_Å": "3.83 0.02 0.85", "neighbours": "7 O at 2.41 to 2.94 Å", "spin_on_each_atom": {"HSE06": 0.113, "DD-PBE0": 0.113, "r²SCAN": 0.114, "PBEsol": 0.108}, "spin_in_its_sphere_in_HSE06": {"s": 0.001, "p": 0.005, "d": 0.043, "f": 0.01}, "isotropic_a_MHz": {"HSE06": 19.9, "DD-PBE0": 19.3, "r²SCAN": 25.4, "PBEsol": 24.8}, "axial_b_MHz": {"HSE06": 8.81, "DD-PBE0": 9.08, "r²SCAN": 8.52, "PBEsol": 8.75}, "principal_values_in_HSE06_MHz": [37.5, 11.3, 10.8], "axis_of_b_in_HSE06": "-0.05 0.90 -0.44"}, {"nucleus": "¹³⁹La", "count": 2, "place_Å": "3.96 -2.33 -2.22", "from_the_nearest_atom_with_the_most_spin_Å": 3.86, "neighbours": "7 O at 2.32 to 2.73 Å", "spin_on_each_atom": {"HSE06": 0.005, "DD-PBE0": 0.005, "r²SCAN": 0.007, "PBEsol": 0.008}, "spin_in_its_sphere_in_HSE06": {"d": 0.003, "f": 0.002}, "isotropic_a_MHz": {"HSE06": 20.7, "DD-PBE0": 21.0, "r²SCAN": 19.2, "PBEsol": 21.4}, "axial_b_MHz": {"HSE06": -0.35, "DD-PBE0": -0.35, "r²SCAN": -0.37, "PBEsol": -0.35}, "principal_values_in_HSE06_MHz": [21.2, 20.9, 20.0], "axis_of_b_in_HSE06": "0.05 -0.39 0.92"}, {"nucleus": "¹³⁹La", "count": 1, "place_Å": "5.86 3.36 0.85", "from_the_nearest_atom_with_the_most_spin_Å": 3.9, "neighbours": "7 O at 2.37 to 2.83 Å", "spin_on_each_atom": {"HSE06": 0.053, "DD-PBE0": 0.054, "r²SCAN": 0.056, "PBEsol": 0.058}, "spin_in_its_sphere_in_HSE06": {"p": 0.002, "d": 0.021, "f": 0.007}, "isotropic_a_MHz": {"HSE06": -10.3, "DD-PBE0": -10.3, "r²SCAN": -9.37, "PBEsol": -3.53}, "axial_b_MHz": {"HSE06": 3.3, "DD-PBE0": 3.46, "r²SCAN": 3.43, "PBEsol": 3.82}, "principal_values_in_HSE06_MHz": [-14.3, -12.9, -3.72], "axis_of_b_in_HSE06": "0.78 0.45 0.44"}, {"nucleus": "¹³⁹La", "count": 1, "place_Å": "-3.90 -2.26 -2.21", "from_the_nearest_atom_with_the_most_spin_Å": 8.62, "neighbours": "7 O at 2.35 to 2.70 Å", "spin_on_each_atom": {"HSE06": 0.003, "DD-PBE0": 0.003, "r²SCAN": 0.004, "PBEsol": 0.005}, "spin_in_its_sphere_in_HSE06": {"d": 0.002, "f": 0.001}, "isotropic_a_MHz": {"HSE06": 13.6, "DD-PBE0": 13.7, "r²SCAN": 13.0, "PBEsol": 15.0}, "axial_b_MHz": {"HSE06": -0.26, "DD-PBE0": -0.26, "r²SCAN": -0.31, "PBEsol": -0.3}, "principal_values_in_HSE06_MHz": [14.0, 13.7, 13.1], "axis_of_b_in_HSE06": "0.28 0.16 0.95"}, {"nucleus": "¹³⁹La", "count": 2, "place_Å": "7.92 -0.01 0.90", "from_the_nearest_atom_with_the_most_spin_Å": 4.09, "neighbours": "7 O at 2.34 to 2.77 Å", "spin_on_each_atom": {"HSE06": 0.003, "DD-PBE0": 0.004, "r²SCAN": 0.005, "PBEsol": 0.006}, "spin_in_its_sphere_in_HSE06": {"d": 0.002, "f": 0.001}, "isotropic_a_MHz": {"HSE06": 12.9, "DD-PBE0": 13.1, "r²SCAN": 12.5, "PBEsol": 14.1}, "axial_b_MHz": {"HSE06": -0.23, "DD-PBE0": -0.23, "r²SCAN": -0.26, "PBEsol": -0.24}, "principal_values_in_HSE06_MHz": [13.3, 12.9, 12.4]}, {"nucleus": "¹⁷O", "count": 2, "place_Å": "3.91 -0.10 -1.58", "from_the_nearest_atom_with_the_most_spin_Å": 2.43, "neighbours": "4 La at 2.32 to 2.43 Å", "spin_on_each_atom": {"HSE06": 0.075, "DD-PBE0": 0.075, "r²SCAN": 0.07, "PBEsol": 0.064}, "spin_in_its_sphere_in_HSE06": {"p": 0.015}, "isotropic_a_MHz": {"HSE06": -2.07, "DD-PBE0": -1.95, "r²SCAN": -4.07, "PBEsol": -0.04}, "core's_part_of_a_in_HSE06_MHz": 2.7, "axial_b_MHz": {"HSE06": -3.9, "DD-PBE0": -3.9, "r²SCAN": -3.91, "PBEsol": -2.96}, "principal_values_in_HSE06_MHz": [-9.86, 1.91, 1.73], "axis_of_b_in_HSE06": "0.02 0.94 0.33", "quadrupole_coupling_eQVzz/h_MHz": {"HSE06": 0.94, "DD-PBE0": 0.94, "r²SCAN": 0.88, "PBEsol": 0.8}, "η_in_HSE06": 0.79}], "agreement_between_methods": {"about": "Each is against HSE06. The overlap is 1 − Σ|s − s′|/Σ(|s| + |s′|) over all atoms, and is 1 where their spins are the same. The counts and the mean are over the shells above that have a principal value of 5 MHz or more in HSE06, and the mean is of the changes' sizes, in the principal value whose axis lies nearest to that of HSE06's largest. DD-PBE0 has nearly HSE06's share of exact exchange in this host, so their agreement is little test.", "DD-PBE0": {"overlap_of_the_atoms'_spins": 1.0, "shells_with_the_same_sign_of_a": "8 of 8", "same_strongest_shell": true, "mean_change_in_the_largest_principal_value_percent": 1}, "r²SCAN": {"overlap_of_the_atoms'_spins": 0.97, "shells_with_the_same_sign_of_a": "8 of 8", "same_strongest_shell": true, "mean_change_in_the_largest_principal_value_percent": 8}, "PBEsol": {"overlap_of_the_atoms'_spins": 0.93, "shells_with_the_same_sign_of_a": "8 of 8", "same_strongest_shell": true, "mean_change_in_the_largest_principal_value_percent": 17}}, "host_crystal": {"space_group": "P-3m1", "primitive_cell_Å": ["3.9352 0.0000 0.0000", "-1.9676 3.4080 0.0000", "0.0000 0.0000 6.1270"], "supercell_matrix": [[2, 4, 0], [2, -2, 0], [-1, -2, -2]], "nearest_image_Å": 13.6}, "run_times": ["a rough start in PBEsol or PBEsol+U, an HSE06 relaxation, and the couplings in HSE06 and then in the three other methods, in VASP (120 atoms): 17,061 s on 16 vCPUs (AMD EPYC)."]}